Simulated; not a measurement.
{"formula": "YNi2B2", "space_group": "C2/c", "property": "orbital make-up of the electronic states", "method": {"name": "r²SCAN, with Löwdin's projections of the states", "program": "our DFT code", "known_error": "In our tests on 61 crystals, our DFT code and VASP agreed within 0.05 eV on a centre and 1 point on a share nine times in ten, but another choice of orbitals often changes a share by 10 to 60% of itself, and typically moves a centre by 0.1 eV, or by 0.3 for an early metal's d and 0.7 for a metal's p."}, "notes": ["Our DFT code projects the states on free atoms' orbitals, made orthogonal by Löwdin's method, and our own script averages over energy, so counts and shares are approximate.", "A shell's centre is the mean energy of the middle 80% of its filled states, over all its element's atoms, and its marks are the means around their 10% and 90% points. Its count includes its share of the bonds, so a formally empty shell has one too.", "Energies are from the Fermi level, and states are counted down to −12 eV, or −17 for Y 4d and B 2p. A shell may have gaps between its marks, so its centre is a mean and needn't be a level. Weight in a distant band can pull a mark far out, and the centre too.", "Densities of states are of both spins, and are converged to about 5%, except beside narrow peaks and in dips. Those at the Fermi level are averaged over about 0.1 eV, so beside a steep edge they take in its tail.", "The rest of the states lies in shells that aren't named, such as most elements' outer s, or in no orbital, as between the atoms. Most metals' empty p shells aren't projected on, so their neighbours' counts and shares take in part of that weight.", "The d shell of Y is wide enough to take in part of the neighbours' states, so its weight in the filled states and at the Fermi level can be too high."], "structure": {"cell": {"a": 8.372, "b": 5.286, "c": 6.796, "beta": 126.97}, "sites": [["Y", "4e", 0, 0.1181, 0.25], ["Ni", "8f", 0.125, 0.406, 0.7005], ["B", "8f", 0.1708, 0.3258, 0.0265]], "relaxed_in": "r²SCAN", "starting_structure": "a calculated one from the Materials Project"}, "values": {"filled_shells": {"Y 4d": {"electrons_per_atom": 2.0, "centre_eV": -3.09, "lower_mark_eV": -8.0, "upper_mark_eV": -0.5}, "Ni 3d": {"electrons_per_atom": 8.7, "centre_eV": -2.71, "lower_mark_eV": -4.7, "upper_mark_eV": -1.4}, "B 2p": {"electrons_per_atom": 2.7, "centre_eV": -4.11, "lower_mark_eV": -7.5, "upper_mark_eV": -1.1}}, "states_at_the_fermi_level_per_eV_per_atom": 0.44, "mean_states_per_eV_per_atom_in_ranges_from_the_fermi_level": {"−1.5 to 0 eV": 0.46, "−0.3 to 0 eV": 0.41, "0 to 0.3 eV": 0.43, "0 to 1.5 eV": 0.43}, "shares_at_the_fermi_level_percent": {"Ni 3d": 40, "B 2p": 26, "Y 4d": 25, "the rest": 9}, "states_at_the_fermi_level_per_eV_per_atom_of_its_element": {"Y 4d": 0.55, "Ni 3d": 0.44, "B 2p": 0.29}}, "ground_state": {"method": "r²SCAN", "program": "our DFT code", "energy_above_hull_meV_per_atom": 0, "magnetic_order": "none"}, "notes_on_the_results": {"notes": ["Within 1.5 eV of the Fermi level the density of states, per eV and atom and averaged over about 0.1 eV, is highest (0.86) at −1.45 eV. Within 1.5 eV of the Fermi level it is lowest (0.22) at −0.50 eV."]}, "run_times": {"this_property": ["Our DFT code, r²SCAN single point with density of states (10 atoms, 9×9×9 k-mesh, 16×16×16 k-mesh for the density of states): 38 s on 16 vCPUs (AMD EPYC)."]}}